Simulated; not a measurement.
{"formula": "CaLa5N6", "space_group": "C2/m", "property": "orbital make-up of the electronic states", "method": {"name": "r²SCAN, with Löwdin's projections of the states", "program": "our DFT code", "known_error": "In our tests on 61 crystals, our DFT code and VASP agreed within 0.05 eV on a centre and 1 point on a share nine times in ten, but another choice of orbitals often changes a share by 10 to 60% of itself, and typically moves a centre by 0.1 eV, or by 0.3 for an early metal's d and 0.7 for a metal's p."}, "notes": ["Our DFT code projects the states on free atoms' orbitals, made orthogonal by Löwdin's method, and our own script averages over energy, so counts and shares are approximate.", "A shell's centre is the mean energy of the middle 80% of its filled states, over all its element's atoms, and its marks are the means around their 10% and 90% points. Its count includes its share of the bonds, so a formally empty shell has one too.", "What a shell has below the lowest energy that is counted, as in the 2s bands of N, O and F, is left out, so its count can be short.", "Energies are from the Fermi level, and states are counted down to −12 eV. A shell may have gaps between its marks, so its centre is a mean and needn't be a level. Weight in a distant band can pull a mark far out, and the centre too.", "Densities of states are of both spins, and are converged to about 5%, except beside narrow peaks and in dips. Those at the Fermi level are averaged over about 0.1 eV, so beside a steep edge they take in its tail.", "The rest of the states lies in shells that aren't named, such as most elements' outer s, or in no orbital, as between the atoms. Most metals' empty p shells aren't projected on, so their neighbours' counts and shares take in part of that weight.", "The empty d shell of Ca is projected on for the shares, and not for the counts.", "The d shells of Ca and La are wide enough to take in part of the neighbours' states, so their weight in the filled states and at the Fermi level can be too high.", "The f shell of La is empty in the free atom, so its count is mixed in from other states, and its weight in the filled states and at the Fermi level depends much on the projection."], "caution": "The crystal's structure or ground state is in some doubt; see the notes after the results.", "structure": {"cell": {"a": 6.343, "b": 11.305, "c": 6.341, "beta": 107.19}, "sites": [["Ca", "2a", 0, 0, 0], ["La", "2d", 0, 0.5, 0.5], ["La", "4g", 0, 0.3352, 0], ["La", "4h", 0, 0.1632, 0.5], ["N", "4i", 0.2549, 0, 0.7466], ["N", "8j", 0.2451, 0.3295, 0.7468]], "relaxed_in": "r²SCAN", "starting_structure": "a calculated one from the Alexandria database"}, "values": {"filled_shells": {"La 5d": {"electrons_per_atom": 1.6, "centre_eV": -1.62, "lower_mark_eV": -7.3, "upper_mark_eV": -0.5}, "La 4f": {"electrons_per_atom": 0.2, "centre_eV": -0.97, "lower_mark_eV": -5.0, "upper_mark_eV": -0.3}, "N 2p": {"electrons_per_atom": 4.0, "centre_eV": -1.14, "lower_mark_eV": -2.1, "upper_mark_eV": -0.3}}, "states_at_the_fermi_level_per_eV_per_atom": 0.23, "mean_states_per_eV_per_atom_in_ranges_from_the_fermi_level": {"−1.5 to 0 eV": 1.23, "−0.3 to 0 eV": 0.81, "0 to 0.3 eV": 0.25, "0 to 1.5 eV": 0.085}, "shares_at_the_fermi_level_percent": {"N 2p": 76, "La 5d": 9, "La 4f": 4, "Ca 3d": 2, "the rest": 9}, "states_at_the_fermi_level_per_eV_per_atom_of_its_element": {"Ca 3d": 0.045, "La 5d": 0.05, "La 4f": 0.023, "N 2p": 0.34}}, "ground_state": {"method": "r²SCAN", "program": "our DFT code", "energy_above_hull_meV_per_atom": 49, "magnetic_order": "antiferromagnetic", "kind_of_order_is_decided_in_this_method": false}, "notes_on_the_results": {"notes": ["Within 1.5 eV of the Fermi level the density of states, per eV and atom and averaged over about 0.1 eV, is highest (1.65) at −0.35 eV. It stays above half of that from −2.08 to −0.18 eV, which reaches beyond those 1.5 eV. Unaveraged, it is under 0.002, as in a gap or a very light band, from about +0.43 to +0.83 eV.", "The remaining notes are on the crystal's structure and ground state.", "The magnetic order is undecided, since the lowest states are too close to rank with confidence. DFT often gives a metal weak moments that the real one lacks, so this one's may not be real.", "The ground state's Fermi level lies about 0.4 eV below a gap of about 0.4 eV, with 1 hole between them for every 12 atoms."]}, "run_times": {"this_property": ["Our DFT code, r²SCAN single point with density of states, 2 runs (12 atoms, 294 k-points, 1,584-point k-mesh for the density of states, spin-polarised): 3.0 to 4.1 min each on 16 vCPUs (AMD EPYC).", "Of these, the runs added for the analysis of the shells (methods run: r²SCAN) used 49 vCPU-minutes.", "Of these, the runs added for the analysis of the Fermi level (methods run: r²SCAN) used 65 vCPU-minutes.", "A calculation may also rest on runs that weren't added for it."]}}